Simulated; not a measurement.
{"formula": "SnTe", "space_group": "Pm-3m", "property": "Raman spectrum", "method": {"name": "harmonic modes at Γ, from force constants by displacements in r²SCAN+rVV10", "program": "The DFT code, with our own scripts for the modes and their symmetries", "known_error": "In our tests on 8 metals, half of 23 measured Raman lines were met within 2.1%, but three were 13 to 15% off; none of those crystals had an imaginary mode at Γ."}, "notes": ["The k-points can move a metal's low modes far: in our tests a denser mesh raised one by half in one metal, and made a large imaginary one real in another.", "Wavevectors q are in the reciprocal axes of the conventional cell.", "The values leave out spin–orbit coupling.", "The remaining notes are on the crystal's structure and ground state.", "A real form can lie above another if it is made at high pressure or temperature. DFT can also misrank two forms, as r²SCAN puts rutile above anatase, and hcp Co above bcc."], "caution": "Some of these results are doubtful; see the notes after them.", "structure": {"cell": {"a": 3.855}, "sites": [["Sn", "1a", 0, 0, 0], ["Te", "1b", 0.5, 0.5, 0.5]], "relaxed_in": "r²SCAN+rVV10", "starting_structure": "a calculated one from the Materials Project"}, "values": {"lines_allowed_by_symmetry": 0, "strongest_line_cm-1": null, "strongest_line_percent_of_area": null, "strongest_line_efficiency_1e-9_per_cm_per_sr": null, "total_efficiency_1e-9_per_cm_per_sr": null, "lines": [], "optical_modes_by_where_symmetry_allows_them": {"infrared": "T1u"}}, "ground_state": {"method": "r²SCAN+rVV10", "program": "dft", "energy_above_hull_meV_per_atom": 286, "magnetic_order": "none"}, "notes_on_the_results": {"notes": ["There is no first-order Raman line. Weaker scattering by pairs of phonons isn't calculated.", "No strongest line or area counts as a value, since the structure is unstable as calculated.", "An imaginary frequency means that in r²SCAN+rVV10 the crystal would distort along that vibration. Moving the atoms along the vibration at 62i cm⁻¹ would lower the space group to P4mm, R3m or Amm2, or further, depending on how its components are combined.", "An imaginary mode, T1u at 62i cm⁻¹, isn't Raman-active, and so isn't among the lines.", "Its harmonic spectrum, by frozen waves, has a mode of 64i cm⁻¹ at q = (1/4, 1/4, 0), so the crystal may distort at 0 K, and all of this is for the undistorted structure.", "The remaining notes are on the crystal's structure and ground state.", "The crystal lies 286 meV per atom above another structure of this formula, a measured one (COD 4031692) in space group Fm-3m."]}, "run_times": {"this_property": ["r²SCAN+rVV10 finite-difference Γ-point phonons with their ground state (2 atoms, 3,456 k-points): 10 s on 16 vCPUs (AMD EPYC)."]}}